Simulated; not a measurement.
{"step": "CH3* + O* → CH2* + OH*", "face": "Ru(0001)", "about": "Part of a network of reactions for the thermal atomic layer deposition of Ru on itself. The slab was cut from the crystal at rev-vdW-DF2's lattice (a = 2.711, c = 4.276 Å), and is 6.4 Å thick, with its lowest 50% of atoms held. In rev-vdW-DF2's tests of this slab with Cl, CO and an adatom, a finer k-mesh than the energies' moved an energy of adsorption by up to 0.01 eV (0.5%), a wider cell (where the site was the same) by 0.01 eV (0.6%), and more held layers by 0.07 eV (3.3%), where the percentages are of those energies' mean size.", "method": "Plane-wave PAW DFT in our DFT code. rev-vdW-DF2 made the structures and vibrations, from starts that learned potentials proposed, and r²SCAN+rVV10, optB88-vdW and RPBE are single points on those structures. optB88-vdW is close kin to rev-vdW-DF2, so their agreement shows little, and RPBE has no dispersion, so it binds large fragments too weakly. A star marks what is adsorbed. Each fragment is alone in its cell on a clean face, where a film that grows is crowded and rough. Energies are electronic, with no zero-point energy unless they say so. The slab is Ru64, with its lowest 32 atoms held, in a cell of 1.02 nm² by 22.5 Å, with a dipole correction. Its k-mesh is 2×2 shifted for structures and 3×3 shifted for energies, which are extrapolated from a Gaussian smearing of 0.2 eV. Each energy had a search for lower electronic states. rev-vdW-DF2's also tested for a magnet, and the other methods have spin only where it found one. Wavenumbers are with the slab held still, so by the reduced mass the stretch of a bond to one of its atoms is too low, by up to about half where that atom is much the lighter. Reactants and products are each at their lowest found, and apart, from runs that aren't among those timed here. Atoms count as bonded within 1.22 times the sum of their covalent radii plus 0.1 Å, and hollows of different stacking aren't told apart.", "search": "The learned potential PET-MAD began 18 scans and 40 guesses with the bonds half made, and refined the lowest, which it also tried at 24 other places. Another learned potential climbed from 32 copies of the lowest tops. DFT tried 2 of the lowest paths, and a lower one may exist. Moves between sites and conformers are taken to be faster than the step. One calculator jumped between all these structures, which is the likely cause of any warning on its trajectory's energy.", "known_errors": ["Against 15 barriers of small molecules on Ru, Rh, Ir and NiAl, derived from measurements (three are those of functionals that match molecular beams, one of them RPBE), the mean absolute error was 0.41 eV (46% of the mean size) in rev-vdW-DF2, 0.50 (55%) in r²SCAN+rVV10, 0.35 (39%) in optB88-vdW and 0.16 (18%) in RPBE. On average rev-vdW-DF2 put the 7 from the gas 0.56 eV (77%) too low, the 5 splittings on the surface 0.29 eV (31%) too low and the 3 recombinations 0.28 eV (22%) too high. In rev-vdW-DF2, 29 differences between them of over 0.2 eV (0.87 on average) were 58% off, and 86% had the right sign. So rev-vdW-DF2 missed our pass mark (0.2 eV and 25%, with differences under 50% off and 85% right in sign). RPBE met it. Trends between faces are barely tested. No measured case had a halogen, a precursor or a large ligand, or was on Mo or a silicide.", "A random 162 steps were searched again on PET-MAD alone, about three times as hard and from another seed. In rev-vdW-DF2 its top was over 0.1 eV lower (about 14% of a typical barrier) in 24, and that much higher in 11. Only 10 of the lower ones were converged saddles that lead to the products, and those were at most 0.5 eV lower.", "As a test of the program alone, VASP made r²SCAN+rVV10 single points on the same structures for 1099 steps of smaller fragments without spin. Its barriers differed from our DFT code's by a mean 0.004 eV (0.6% of their mean size), and by at most 0.03."], "outcome": "The top is a saddle that was converged on DFT's forces, with a negative curvature along its mode. DFT relaxations from its two sides gave the structures before and after it. Those could stop at 0.05 eV/Å, so either may be a shelf and no true minimum.", "top_above_the_reactants_eV": {"rev-vdW-DF2": 1.5, "r²SCAN+rVV10": 1.58, "optB88-vdW": 1.56, "RPBE": 1.52, "range": "0.08 eV, 5% of their mean size (0.08 eV without RPBE)"}, "reaction_energy_eV": {"rev-vdW-DF2": 0.54, "r²SCAN+rVV10": 0.57, "optB88-vdW": 0.57, "RPBE": 0.55, "range": "0.03 eV, 5% of their mean size (0.03 eV without RPBE)", "signs": "agree"}, "rates": {"about": "By transition-state theory, at kT/h over the highest in free energy of the top and the two sides, with no tunnelling, diffusion or count of equivalent paths. Where two fragments meet, a constant is per site, and is to be multiplied by both coverages. The adsorbate's atoms vibrate harmonically on a rigid slab, with imaginary modes and those under 50 cm⁻¹ raised to that, which understates the entropy of what is loosely bound.", "°C": [200, 300, 400], "forward": {"rev-vdW-DF2_zero_point_change_to_the_top_eV": -0.14, "rev-vdW-DF2_prefactor_over_the_top_at_300_°C_per_s": "7.3e+12", "log10_rate_constant_per_s": {"rev-vdW-DF2": [-1.6, 1.0, 2.8], "r²SCAN+rVV10": [-2.5, 0.2, 2.1], "optB88-vdW": [-2.3, 0.4, 2.3], "RPBE": [-1.9, 0.7, 2.6], "range": [0.9, 0.8, 0.7], "range_without_RPBE": [0.9, 0.8, 0.7]}}, "backward": {"rev-vdW-DF2_zero_point_change_to_the_top_eV": -0.1, "rev-vdW-DF2_prefactor_over_the_top_at_300_°C_per_s": "4.3e+12", "log10_rate_constant_per_s": {"rev-vdW-DF2": [3.5, 5.1, 6.3], "r²SCAN+rVV10": [2.9, 4.6, 5.8], "optB88-vdW": [3.1, 4.8, 6.0], "RPBE": [3.4, 5.0, 6.1], "range": [0.6, 0.5, 0.5], "range_without_RPBE": [0.6, 0.5, 0.5]}}}, "in_rev-vdW-DF2": {"apart": {"CH3*": "C to 3 Ru", "O*": "O to 3 Ru", "CH2*": "C to 3 Ru; H to 1 Ru", "OH*": "O to 3 Ru"}, "along_the_path": {"before": {"eV_against_the_top_on_the_structures_mesh": -1.27, "parting_C1–H3_Å": 1.11, "forming_H3–O5_Å": 2.5, "bonded": "C to 3 Ru; O to 3 Ru"}, "top": {"eV_against_the_top_on_the_structures_mesh": 0.0, "parting_C1–H3_Å": 1.53, "forming_H3–O5_Å": 1.26, "bonded": "C to 3 Ru; H to 1 Ru (×2); O to 3 Ru"}, "after": {"eV_against_the_top_on_the_structures_mesh": -0.84, "parting_C1–H3_Å": 3.12, "forming_H3–O5_Å": 0.97, "bonded": "C to 3 Ru; H to 1 Ru; O to 3 Ru"}}, "at_the_top": {"bonds_to_the_slab_Å": {"C1–Ru(s)": [2.13, 2.19, 2.25], "H2–Ru(s)": [1.97], "H3–Ru(s)": [1.91], "O5–Ru(s)": [2.05, 2.13, 2.17]}, "own_bonds_Å": {"C1–H2": 1.16, "C1–H4": 1.1}, "bader_charge_e": -1.03, "bader_charges_e": {"C1": -0.58, "H2": 0.01, "H3": 0.38, "H4": 0.09, "O5": -0.93}, "work_function_eV": {"clean": 5.3, "with_it": 5.02}, "d_band_centre_of_the_bonded_atoms_when_clean_eV": -1.46, "largest_move_of_a_slab_atom_Å": 0.09, "wavenumbers_cm-1": "1545i 248 275 297 350 429 476 518 584 752 1026 1347 1413 2335 2956", "structure_Å": "C1 0.00 0.00 1.57; H2 -1.00 -0.50 1.91; H3 -0.68 1.34 1.82; H4 0.67 -0.14 2.44; O5 -1.47 2.24 1.42; Ru(s) -1.37 -0.89 0.02; Ru(s) 1.34 -0.84 0.06; Ru(s) 0.04 1.50 0.06; Ru(s) -2.80 1.48 0.05; Ru(s) -1.36 3.88 0.06"}}, "run_times": ["a search for a fragment's poses with the learned potential PET-MAD (68 atoms): 67 s on 16 vCPUs (AMD EPYC).", "a search for a step's saddles with the learned potential PET-MAD (69 atoms): 980 s on 16 vCPUs (AMD EPYC).", "rev-vdW-DF2 search for a saddle and its ends in our DFT code, with the learned potential PET-MAD choosing the steps (69 atoms): 399 s on 16 vCPUs (AMD EPYC).", "rev-vdW-DF2 relaxation of a slab in our DFT code (64 atoms): 29 s on 16 vCPUs (AMD EPYC).", "rev-vdW-DF2 single point on a slab in our DFT code, with a search for lower electronic states, 3 runs (64 to 69 atoms): 16 to 310 s each on 16 vCPUs (AMD EPYC).", "r²SCAN+rVV10 single point on a slab in our DFT code, with a search for lower electronic states, 2 runs (64 to 69 atoms): 124 to 130 s each on 16 vCPUs (AMD EPYC).", "optB88-vdW single point on a slab in our DFT code, with a search for lower electronic states, 2 runs (64 to 69 atoms): 32 to 44 s each on 16 vCPUs (AMD EPYC).", "RPBE single point on a slab in our DFT code, with a search for lower electronic states, 2 runs (64 to 69 atoms): 24 to 45 s each on 16 vCPUs (AMD EPYC).", "searches for saddles and their ends with a learned potential, and not DFT (69 atoms): 16 s on one shared H100.", "rev-vdW-DF2 force constants of an adsorbate by finite differences in our DFT code (69 atoms): 266 s on 16 vCPUs (AMD EPYC)."]}